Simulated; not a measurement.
{"formula": "Al2SiO5", "space_group": "Pnnm", "property": "point defect", "of": {"defect": "Al on Si's site"}, "method": {"name": "r²SCAN supercell at one k-point, searched from several starting structures in PBEsol, corrected for its size, and set against HSE06's band edges", "program": "VASP 6.6.1, with our DFT code for the band edges and the permittivity, and pydefect 0.10.1 for the correction", "known_error": "This sort of defect wasn't checked systematically, but donors' levels deeper than 0.1 eV were 0.4 eV from measured ones on average, and anion vacancies' 0.6 eV, and localised holes were up to 0.8 eV too deep; formation energies were 0.5 eV off for Schottky and Frenkel pairs, nearly all in halides, and a like calculation of neutral oxygen vacancies was 0.8 eV off."}, "notes": ["Charges from +1 to −1 were calculated, in a supercell of 64 atoms whose images lie 9.6 Å apart. There, at one mean-value k-point, away from Γ, VASP relaxed eleven defect structures with PBEsol, and then, with r²SCAN, the best at each charge that the defect held. A relaxation stops, often at its first step in the second functional, once it is predicted to gain under 4 meV more in the first or 8 meV in the second, and that gain is counted. One that runs out of steps may have up to 50 meV left. The size correction (after Kumagai and Oba) uses a static permittivity of 5.4 to 8.6 by axis.", "The remaining notes are on the crystal's structure and ground state.", "The gap in r²SCAN is typically 20 to 30% too narrow, by our tests."], "caution": "Some of these results are doubtful; see the notes after them.", "structure": {"cell": {"a": 7.791, "b": 7.897, "c": 5.558}, "sites": [["Al", "4e", 0, 0, 0.2418], ["Al", "4g", 0.1297, 0.3612, 0], ["Si", "4g", 0.2462, 0.7484, 0], ["O", "4g", 0.0773, 0.1371, 0], ["O", "4g", 0.1029, 0.5999, 0], ["O", "4g", 0.4247, 0.6376, 0], ["O", "8h", 0.2298, 0.8666, 0.2396]], "relaxed_in": "r²SCAN", "starting_structure": "a measured one from the Crystallography Open Database"}, "values": {"host_band_gap_eV": 6.83, "stable_charges": [1, 0, -1], "transition_levels": [{"charges": "+1/0", "above_valence_band_eV": null, "below_conduction_band_eV": null}, {"charges": "0/-1", "above_valence_band_eV": 2.02, "below_conduction_band_eV": 4.8, "kind": "hole localised at the defect"}], "formation_energy_with_fermi_level_at_valence_band_top_eV": {"+1": 1.27, "0": 1.44, "-1": 3.46}, "formation_energy_with_fermi_level_in_mid_gap_eV": 0.05, "growth_for_these_energies": {"favours_the_defect": "most", "chemical_potentials_from_elements_at_0_K_eV": {"Al": -6.62, "Si": -6.9}, "in_equilibrium_with": ["O₂ gas at 1000 K and 1 bar", "solid Al₂O₃ from the Materials Project"]}, "opposite_growth": {"chemical_potentials_from_elements_at_0_K_eV": {"Al": -1.49, "Si": 0.0}, "in_equilibrium_with": ["elemental Si", "solid SiO₂ from the Materials Project"], "adds_to_formation_energy_eV": 1.77}, "unpaired_electrons": {"+1": 0, "0": 1, "-1": 0}, "capture_of_a_carrier": {"charge_before": 0, "captures": "electron", "zero_phonon_line_eV": 4.8, "relaxation_energy_eV": 1.53, "mean_phonon_energy_meV": 81, "huang_rhys_factor": 18.9, "classical_barrier_to_nonradiative_capture_eV": 1.74, "emission_peak_if_radiative_eV": 3.27, "emission_width_at_300_K_eV": 0.87}}, "ground_state": {"method": "r²SCAN", "program": "our DFT code", "energy_above_hull_meV_per_atom": 0, "magnetic_order": "none"}, "notes_on_the_results": {"notes": ["Aligned by the mean electrostatic potential, HSE06's valence-band top lies 0.91 eV below r²SCAN's, and its conduction-band bottom 0.24 eV above r²SCAN's, whose gap is 5.68 eV with the supercell's settings. Unless it is said below, a deep level stays put while those edges move, so its depth changes by that edge's shift.", "The level (+1/0) isn't settled, since if the localised hole comes out too deep, it comes out too near the valence band. The crossing (+1/−1) doesn't depend on that, and lies 1.10 eV above the valence-band top. At the level (0/−1) the hole is localised on a single O (one with 3 Al neighbours). Its energy is taken from the orbital that it empties, in the distorted cell with that orbital filled, since r²SCAN would spread it out, and moves with the valence-band top from r²SCAN to HSE06.", "At a charge of −1, it has 4 O at 1.71 to 1.75 Å, where Si had 4 O at 1.63 Å. At a charge of +1, it has 4 O at 1.71 to 1.83 Å, where Si had 4 O at 1.63 Å, and lies 0.3 Å off the site, and one O atom has moved 0.8 Å off its site, and two O have formed a bond of 1.53 Å. At a charge of 0 the defect has the localised hole. 76% of its orbital is on one O, with 14% on another O nearby. The first O's 3 bonds to Al, of 1.83 Å, lengthen by between 0.09 and 0.12 Å.", "At a charge of 0 the defect can capture an electron from the conduction-band bottom, which frees 4.80 eV. The atoms then move, by 1.5 amu^½ Å in mass-weighted distance, and give 1.53 eV to phonons, so the emission peaks at 3.27 eV. Of that relaxation, 0.54 eV is the correction for the cell's size, mostly for the ions' polarisation beyond it. The motion and its forces are only those within the cell. By the forces that set off that motion, the phonons' mean energy is 81 meV, and so the Huang–Rhys factor is 19. That makes the band 0.83 eV wide at half its height in the cold, and 0.87 eV at 300 K. The two states' parabolas cross 1.7 eV up, which is the classical barrier to capture without light. Any error in HSE06's gap passes into these energies. Stiff modes rule the phonons' mean energy, so the Huang–Rhys factor is a lower bound. In our tests in GaN, this method's emission peaks were 0.15 to 0.9 eV too low.", "By this method a hole also traps itself in the perfect crystal, by 1.17 eV, so no more than the rest of its depth binds it to the defect.", "These numbers aren't settled, and are only for information. Counted from the valence-band top, the runs put the level (+1/0) at 0.17 eV.", "O₂ is taken as no richer than at 1000 K and 1 bar, and all else is at 0 K. With the Fermi level less than 3.36 eV below the conduction-band bottom its energy is below zero, so it would form until it had pushed the Fermi level back.", "The charge 0 may not be stable, since its hole moves with a band edge that may lie far beyond HSE06's. This Al has no valence electron left to give once the defect's charge is −1, so at +1 the further holes are on the host's atoms. Only the nearest neighbours are listed, so longer bonds may be left out. HSE06 often makes so wide a gap too narrow, by a few tenths of an eV or, in the widest, by over 2 eV, so levels may lie further from one edge or both than is given, and one just inside the true gap may be missed. The edges' error also passes into the formation energies of charged states, and of those with a shallow or localised carrier.", "Another form of this crystal is 2 meV per atom lower, so this one may be unstable to a distortion that this supercell can't hold."]}, "run_times": {"this_property": ["Our DFT code, r²SCAN single point (32 atoms, 24 k-points): 11 s on 4 vCPUs (AMD EPYC).", "Our DFT code, HSE06 single point (32 atoms, 16 k-points): 43 s on 16 vCPUs (AMD EPYC).", "Our DFT code, r²SCAN single point with band energies (32 atoms, 54 k-points, bands at 4 k-points): 16 s on 4 vCPUs (AMD EPYC).", "Our DFT code, r²SCAN DFPT Γ-point phonons, permittivity and Born charges with their ground state (32 atoms, 24 k-points, further k-points of its own for the field's response): 50 s on 16 vCPUs (AMD EPYC).", "pydefect, finite-size charge corrections, 16 runs: 2 to 4 s each on 4 vCPUs (AMD EPYC), summing to 45 s.", "Its runs, timed or not, include those on the perfect crystal, and any on an element, but not those behind its hull of competing phases."]}}